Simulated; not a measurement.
{"formula": "CsYVCl6", "space_group": "P312", "property": "magnetic ground state among collinear orders", "method": {"name": "r²SCAN+U+rVV10 (U = 1 eV on V)", "program": "dft", "known_error": "On oxides and halides with a U in our tests, it told rightly whether a magnet has a net moment or is an antiferromagnet in 158 of 184, missed measured ordered moments by 0.3 μB on average, and gave an order to 10 of 11 that really have none. Its competing phases and elements may have used any of our builds. Put on one zero, their energies agreed within 0.13 meV per atom in nine of ten, but about one magnetic run in fifty ended in another state."}, "notes": ["The moments are spins alone, and a site's is that within a sphere whose radius is about 0.4 of its atom's shortest bond.", "In our tests on five chlorides and bromides, the gap in r²SCAN with a U was up to 1.5 eV too narrow."], "caution": "Some of these results are doubtful; see the notes after them.", "structure": {"cell": {"a": 6.61, "c": 7.81}, "sites": [["Cs", "1a", 0, 0, 0], ["Y", "1d", "1/3", "2/3", 0.5], ["V", "1f", "2/3", "1/3", 0.5], ["Cl", "6l", 0.3721, 0.0154, 0.3115]], "relaxed_in": "r²SCAN+U+rVV10 (U = 1 eV on V)", "starting_structure": "a calculated one from the Alexandria database"}, "values": {"magnetic_order": "ferromagnetic", "kind_of_order_is_decided_in_this_method": false, "net_moment_μB_per_formula_unit": 3.0, "magnetisation_T": 0.12, "site_moments_μB": {"V": 2.5}, "list_of_orders": [{"order": "spins opposed in none of the V–V pairs at 6.61 Å and all at 7.81 Å", "energy_meV_per_magnetic_atom": 0.0}, {"order": "parallel spins", "energy_meV_per_magnetic_atom": 0}, {"order": "spins opposed in 2/3 of the V–V pairs at 6.61 Å and none at 7.81 Å", "energy_meV_per_magnetic_atom": 0.1}, {"order": "spins opposed in 2/3 of the V–V pairs at 6.61 Å and all at 7.81 Å", "energy_meV_per_magnetic_atom": 0.1}]}, "ground_state": {"method": "r²SCAN+U+rVV10", "program": "dft", "energy_above_hull_meV_per_atom": 52}, "notes_on_the_results": {"notes": ["By their coarse meshes of k-points, the list's energies can be several meV off.", "The lowest orders that were compared lie within 1 meV per magnetic atom of each other, so in this method the crystal would order only below about 10 K, if at all, unless other pairs of spins couple more strongly.", "The magnetic order is undecided, since the lowest states are too close to rank with confidence. One of them has opposed spins and no net moment, and the values are for another.", "This is the lowest state found from five collinear starts. The list's distances and energies, per V, are from rougher runs with fewer k-points, on the structure relaxed from parallel spins. With the full k-points, and relaxed only where that promised a gain, the best other state lies within 0.1 meV per V of it. The list leaves out the state without moments, which lies at +3101."]}}